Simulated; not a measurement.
{"property": "capture of carriers at a defect's level", "host": "diamond", "formula": "C", "space_group": "Fd-3m", "defect": "Mg on a site of C next to Sn on a site of C", "symbol": "Mg_C–Sn_C", "level": "(+2/+1)", "series": ["Capture at the levels of Mg_C–Sn_C in diamond", "Capture at the (+2/+1) level of Mg_C in diamond, alone and with a neighbouring defect", "Capture at the (+2/+1) level of Sn_C in diamond, alone and with a neighbouring defect"], "method": "Every value is calculated by DFT, and not measured, in our plane-wave PAW DFT code. Each is under its method's name: the screened hybrid HSE06; DD-r²SCAN, which is r²SCAN with a share of 1/ε∞ = 0.173 of unscreened exact exchange; the middle-range hybrid HISS; or plain r²SCAN, whose gap is too narrow. The cell has 216 sites, on r²SCAN's lattice, with a shifted 2×2×2 k-mesh and smooth cutoffs centred on 390 eV (HSE06, DD-r²SCAN, HISS and r²SCAN). Each charge's start came from a search of many sites, shapes and spins in r²SCAN and HSE06, on an earlier build. HSE06 relaxed those starts. To find two states that a downhill path joins, one charge's structure is then given the other charge and relaxed. Each method relaxed both states at those spins, and followed each along the line through the minima, with closed shells kept unpolarised. Lower electronic states were searched for at both minima's structures, and not at the other points. The points take a looser SCF tolerance than the default, which moved a test's energy by under 0.2 meV. Where the carrier leaves its orbital on the defect, the difference of the two curves is extended as a straight line. Levels have Kumagai and Oba's correction (Phys. Rev. B 89, 195205), and count from that method's own band edges. Cross-sections follow Alkauskas, Yan and Van de Walle (Phys. Rev. B 90, 075202), on each method's anharmonic curves. All take HSE06's electron–phonon coupling with the bands within 26 meV of the edge, uncorrected for the cell's charge, and a point charge's Sommerfeld factor at HSE06's harmonic mean mass. That analysis is by our own code. There is no spin–orbit coupling, dispersion term, vibrational entropy or narrowing of the gap by vibrations.", "lab_check": {"result": "This kind missed most of the marks that were set before it was compared with measurements. Only its levels passed. The figures are HSE06's, mostly for Si, Ge and GaN, and no gate oxide or silicon nitride was checked.", "levels": "Passed in HSE06 and DD-r²SCAN, and missed in the other two. 55 of 57 were found, and missed by 0.13 eV on average (10% of the gap), and by up to 0.67. DD-r²SCAN's missed by 0.13, HISS's by 0.18 and r²SCAN's by 0.28. Differences within a host missed by 0.14 eV, which is 90% of their mean size, though those over 0.2 eV had the right sign in 93% of pairs. The only three in oxides (Ga₂O₃ and ZnO) were all about 0.4 eV too shallow (34 to 71% of their depth). HSE06's gaps of GaN and AlN are 8% too narrow, and the other hybrids' 5 to 16% too wide. Oxides' gaps may be further off.", "relaxation_energies": "Missed. 20 were too large by 0.17 eV on average (53% of the measured mean), as an offset and not a factor, and the other hybrids' were larger still. In GaN about 0.07 eV of that comes from how the measured ones are defined. Changes within a host were good to 28%, and those over 0.1 eV had the right sign in 96% of pairs. Ten phonon energies were 37% too low, largely as they leave out the ions beyond the cell.", "light": "Missed. All 16 energies were too low, by 0.45 eV on average (17%; DD-r²SCAN's missed by 12% and HISS's by 11%) and by up to 1.3 in ZnO, though changes over 0.2 eV within a host all had the right sign. Ten widths in GaN were within 11% on average, but their order was unreliable.", "cross_sections": "Missed badly. 30 of 44 got a value. The 16 that release under three times their relaxation energy were off by a median factor of 10, and by up to 10⁵. The other 14 were off by a median factor of about 6,000, and by up to 10¹⁰ or more, nearly all too low, as were all 7 at attractive centres.", "barriers": "Missed. The cross-sections' own had a value for only 11, which missed by 0.02 eV on average, or as much as their size. Of the 16 classical barriers on the curves, 8 were under 0.1 eV, and the rest were 0.12 to 2.3 eV. So a high barrier or a small cross-section here doesn't show that the real capture is slow."}, "known_error": "A random sample, of 69 levels of 25 defects, was repeated in HSE06 in a cell about twice as large, at one k-point. In gaps over 2 eV the levels moved by 0.3% of the gap on average, the relaxation energies by 1.5% of their mean and the barriers by 5% of theirs. In narrower gaps those were 1.3%, 7% and 27%, the last mostly in a few cases. Cross-sections typically moved under twofold, but at worst by over 10⁵ (in Ge). By the later, fuller set of those repeats, about one in nine distances between the minima, and one in seven Huang–Rhys factors, moved by 10% or more. Searching 26 crossings in all coordinates changed their barriers by about 20% of their mean, and lowered 5 by over 0.1 eV. In a small cell, VASP's HSE06 repeated 172 sums of the two relaxation energies to 0.3% of their mean in the wider gaps, and to 0.5% in the narrower. In one more it ended in another electronic state, and was 55% higher. A barrier that rests on an extended curve is rough. Searching 61 defects again, with three times the random moves, found a lower state at 7 of their 183 stable charges (4%).", "definitions": "Q is the mass-weighted distance along the straight line from the higher charge's minimum (x = 0) to the lower's (x = 1). A charge's relaxation energy is its energy at the other's structure above its own minimum. Its phonon energy is from the cell's curvature along Q about that minimum, and its Huang–Rhys factor counts the phonons in its relaxation. A barrier on the curves is the least classical energy at which the two states meet, with the carrier at its band's edge. Tunnelling or a crossing off the line can make a real activation energy far lower, and a repulsive centre's field adds to it. Marcus's is (released − λ)²/4λ, for the mean relaxation energy λ, where the two are within twofold. A capture is inverted if it releases more than the final charge's relaxation energy. Light's energies are vertical ones, between the level and that band's edge. They're given where they lie in the gap and both charges keep the carrier on the defect, and don't show that it glows. A width is at half height, for a Gaussian. It takes one vibration along the line for all those in the cell, and so is narrower than they would give wherever soft and stiff ones both take part. A cross-section is for direct capture by many phonons alone, into one final structure, and is the coefficient over √(3kT/m), with the density-of-states mass. It leaves out capture through excited or hydrogen-like states, other vibrations, Auger capture and light, so a real one can be far larger. The carrier is taken to be in its band, though many oxides trap holes by themselves. A host's atom between the sites, with an empty site beside it, has sometimes just swung aside by about 1 Å, with its bonds whole. A small v is a vacancy.", "notes_with_values_in_HSE06_unless_they_name_another_method": ["Some of these results are doubtful; see the notes after them."], "band_gap_eV": {"HSE06": 5.29, "DD-r²SCAN": 5.59, "HISS": 6.02, "r²SCAN": 4.36}, "level_above_valence_band_eV": {"HSE06": 0.06, "DD-r²SCAN": 0.19, "HISS": 0.24, "r²SCAN": -0.25}, "distance_between_the_minima_u½Å": {"HSE06": 0.45, "DD-r²SCAN": 0.47, "HISS": 0.57, "r²SCAN": 0.35}, "longest_move_of_an_atom_Å": {"HSE06": 0.03, "DD-r²SCAN": 0.03, "HISS": 0.04, "r²SCAN": 0.03}, "states": [{"charge": 2, "net_spin_μB": 2, "structure_in_HSE06": "One Sn lies 0.52 Å from a 4-fold site of C, with 6 C at 2.01 to 2.28 Å and 1 Mg at 2.25 Å. One Mg lies between the sites, with 9 C at 1.82 to 2.05 Å and 1 Sn at 2.25 Å. A 4-fold site of C is empty, 1.03 Å from the Sn and 1.22 Å from the Mg. Those two atoms are 2.25 Å apart.", "relaxation_energy_eV": {"HSE06": 0.08, "DD-r²SCAN": 0.09, "HISS": 0.1, "r²SCAN": 0.05}, "phonon_energy_meV": {"HSE06": 58, "DD-r²SCAN": 58, "HISS": 52, "r²SCAN": 56}, "Huang_Rhys_factor": {"HSE06": 1.4, "DD-r²SCAN": 1.5, "HISS": 2.0, "r²SCAN": 0.83}}, {"charge": 1, "net_spin_μB": 1, "structure_in_HSE06": "One Sn lies 0.48 Å from a 4-fold site of C, with 6 C at 1.98 to 2.31 Å and 1 Mg at 2.25 Å. One Mg lies between the sites, with 9 C at 1.83 to 2.06 Å and 1 Sn at 2.25 Å. A 4-fold site of C is empty, 1.06 Å from the Sn and 1.19 Å from the Mg. Those two atoms are 2.25 Å apart.", "relaxation_is_a_rough_one_from_an_extended_curve_in": "r²SCAN", "relaxation_energy_eV": {"HSE06": 0.09, "DD-r²SCAN": 0.1, "HISS": 0.12, "r²SCAN": 0.05}, "phonon_energy_meV": {"HSE06": 61, "DD-r²SCAN": 62, "HISS": 57, "r²SCAN": 56}, "Huang_Rhys_factor": {"HSE06": 1.5, "DD-r²SCAN": 1.6, "HISS": 2.2, "r²SCAN": 0.82}}], "electron_capture": {"reaction": "Mg_C–Sn_C(+2) + e⁻ → Mg_C–Sn_C(+1)", "centre": "attractive", "energy_released_eV": {"HSE06": 5.23, "DD-r²SCAN": 5.39, "HISS": 5.78, "r²SCAN": 4.61}, "barrier_rests_on_an_extended_curve_in": "HSE06, DD-r²SCAN, HISS and r²SCAN", "barrier_on_the_curves_eV": {"HSE06": "over 2.5", "DD-r²SCAN": "over 2.5", "HISS": "over 2.5", "r²SCAN": "over 2.5"}, "Marcus's_barrier_eV": {"HSE06": "over 2.5", "DD-r²SCAN": "over 2.5", "HISS": "over 2.5", "r²SCAN": "over 2.5"}, "emitted_light_eV": {"HSE06": 5.14, "DD-r²SCAN": 5.29, "HISS": 5.66}, "its_width_at_0_K_eV": {"HSE06": 0.15, "DD-r²SCAN": 0.19, "HISS": 0.21}, "absorbed_light_that_frees_the_carrier_eV": {"DD-r²SCAN": 5.48, "HISS": 5.89}, "doubts_on_the_cross_section": "In HSE06 the capture releases over three times its relaxation energy, where one vibration gives far too little, and other routes usually take over. An attractive centre often captures much faster through its hydrogen-like states.", "direct_multiphonon_cross_section_at_300_K_cm²": {"HSE06": "under 1e-24", "DD-r²SCAN": "under 1e-24", "HISS": "under 1e-24", "r²SCAN": "under 1e-24"}, "in_HSE06": {"coupling_eV_per_u½Å": 0.017, "coupling_taken_at": "Mg_C–Sn_C(+1)", "Sommerfeld_factor_at_300_K": 34.0}}, "hole_capture": {"reaction": "Mg_C–Sn_C(+1) + h⁺ → Mg_C–Sn_C(+2)", "centre": "repulsive", "energy_released_eV": {"HSE06": 0.06, "DD-r²SCAN": 0.19, "HISS": 0.24, "r²SCAN": -0.25}, "barrier_rests_on_an_extended_curve_in": "r²SCAN", "barrier_on_the_curves_eV": {"HSE06": 0.0, "DD-r²SCAN": 0.04, "HISS": 0.06}, "Marcus's_barrier_eV": {"HSE06": 0.0, "DD-r²SCAN": 0.03, "HISS": 0.03, "r²SCAN": 0.48}, "emitted_light_eV": {"DD-r²SCAN": 0.11, "HISS": 0.13}, "absorbed_light_that_frees_the_carrier_eV": {"HSE06": 0.15, "DD-r²SCAN": 0.29, "HISS": 0.36}, "direct_multiphonon_cross_section_at_300_K_cm²": {"HSE06": 2.3e-18, "DD-r²SCAN": 2.6e-18, "HISS": 2.8e-18, "r²SCAN": 3.1e-23}, "its_range_among_the_hybrids_in_decades": 0.1, "in_HSE06": {"coupling_eV_per_u½Å": 0.061, "coupling_taken_at": "Mg_C–Sn_C(+2)", "Sommerfeld_factor_at_300_K": 0.00097, "coefficient_at_300_K_cm³_per_s": 3.4e-11, "cross_section_cm²": {"150 K": 3e-19, "450 K": 5.4e-18}, "its_activation_energy_near_300_K_eV": 0.06}}, "agreement_between_methods": {"the_level_lies": {"in the gap's lower half": "HSE06, DD-r²SCAN and HISS", "outside the gap": "r²SCAN"}, "the_lower_barrier_on_the_curves_is": {"the hole's": "HSE06, DD-r²SCAN, HISS and r²SCAN"}, "the_electron's_capture_is": {"inverted": "HSE06, DD-r²SCAN, HISS and r²SCAN"}, "the_hole's_capture_is": {"not inverted": "HSE06 and r²SCAN", "inverted": "DD-r²SCAN and HISS"}, "range_of_λ_among_the_hybrids_as_percent_of_its_mean": 29}, "atoms_in_HSE06": {"orbital_that_takes_the_carrier": "By Löwdin's projections at x = 0.5 and one k-point, which can make like atoms differ, it has 17% on C8 (mostly p), 16% on C9 (mostly p), 14% on C3 (mostly p) and 13% on C1 (mostly p), and 11% on the half of the atoms that is furthest from the defect.", "bonds_and_near_distances_that_change_most_Å_from_+2_to_+1": ["C8–Sn1 2.014 → 1.982", "C9–Sn1 2.014 → 1.983", "C3–Sn1 2.283 → 2.306", "C1–Sn1 2.283 → 2.306", "C3–Mg1 1.875 → 1.855", "C1–Mg1 1.875 → 1.857"], "columns": "atom | place at x = 0, in Å from the defect's middle | move to x = 1, in Å | moments at x = 0 and 1, in μB", "nearest_atoms": ["Sn1 | 0.63 -0.63 0.63 | 0.01 -0.01 0.03 | 0.12 0.06", "Mg1 | -0.67 0.67 -0.67 | 0.02 -0.02 0.01 | 0.04 0.02", "C1 | -0.94 -1.17 -0.94 | -0.01 0.01 0.01 | 0.13 0.04", "C2 | -0.94 0.94 1.17 | 0.00 0.00 0.00 | 0.13 0.15", "C3 | 1.17 0.94 -0.94 | -0.01 0.01 0.01 | 0.13 0.03", "C4 | -1.82 -0.13 -1.82 | 0.00 0.00 0.00 | 0.01 0.00", "C5 | 0.13 1.82 -1.82 | 0.00 0.00 0.00 | 0.01 0.00", "C6 | -1.82 1.82 0.13 | 0.01 -0.01 0.00 | 0.01 0.01", "C7 | 1.95 -1.95 -0.13 | 0.00 0.00 -0.01 | 0.19 0.20", "C8 | -0.13 -1.95 1.95 | -0.01 0.00 -0.02 | 0.19 0.04", "C9 | 1.95 0.13 1.95 | 0.00 0.01 -0.02 | 0.19 0.05"]}, "curves_in_HSE06": {"columns": "x | Q in u½Å | the cell's energy in eV above its own minimum, of Mg_C–Sn_C(+2) | of Mg_C–Sn_C(+1). Brackets mark a point that the curve leaves out, as one charge's electrons are changing their state there or before it, and a dash one that wasn't obtained.", "points": ["-5.80 | -2.62 | 2.592 | –", "-4.22 | -1.90 | 1.394 | –", "-2.74 | -1.24 | 0.595 | –", "-1.31 | -0.59 | 0.138 | (0.283)", "0.00 | 0.00 | 0.000 | 0.089", "0.25 | 0.11 | 0.005 | 0.051", "0.50 | 0.23 | 0.020 | 0.023", "0.75 | 0.34 | 0.046 | 0.006", "1.00 | 0.45 | 0.082 | 0.000", "2.24 | 1.01 | 0.417 | 0.142", "3.55 | 1.60 | 1.057 | 0.604", "4.87 | 2.20 | 2.010 | 1.402", "6.25 | 2.82 | 3.346 | 2.601"]}, "host_crystal": {"primitive_cell_Å": ["0.0000 1.7799 -1.7799", "-1.7799 -1.7799 0.0000", "0.0000 1.7799 1.7799"], "supercell_matrix": [[-3, 0, 3], [-3, 0, -3], [-3, -6, -3]], "nearest_image_Å": 10.7, "means_over_directions_in_r²SCAN": {"optical_permittivity": 5.78, "static_permittivity": 5.78}, "masses_of_one_band_and_valley_in_HSE06": {"electron": {"density_of_states": 0.48, "harmonic_mean": 0.37}, "hole": {"density_of_states": 0.61, "harmonic_mean": 0.33}}}, "notes_on_the_results": {"notes_with_values_in_HSE06_unless_they_name_another_method": ["In Mg_C–Sn_C(+2), Mg has left its site.", "In Mg_C–Sn_C(+1), Mg has left its site.", "In r²SCAN the level lies outside the gap, so one of the two charges would give up its carrier to a band."]}, "run_times": ["HSE06 relaxation and search for lower electronic states in our DFT code, 3 runs (216 atoms): 29 to 73 s each on one H100.", "HSE06 in our DFT code: both charges' relaxations, the points of both curves, and the searches for lower electronic states (216 atoms): 269 s on one H100.", "HSE06 relaxation of the perfect supercell, and band edges in the primitive cell, in our DFT code (216 atoms): 9 s on one H200.", "HSE06 electron–phonon couplings with the band edges in our DFT code (216 atoms): 165 s on one H100.", "DD-r²SCAN in our DFT code: both charges' relaxations, the points of both curves, and the searches for lower electronic states (216 atoms): 265 s on one H100.", "DD-r²SCAN relaxation of the perfect supercell, and band edges in the primitive cell, in our DFT code (216 atoms): 15 s on one H200.", "HISS in our DFT code: both charges' relaxations, the points of both curves, and the searches for lower electronic states (216 atoms): 268 s on one H100.", "HISS relaxation of the perfect supercell, and band edges in the primitive cell, in our DFT code (216 atoms): 27 s on one H200.", "r²SCAN in our DFT code: both charges' relaxations, the points of both curves, and the searches for lower electronic states (216 atoms): 1,366 s on 32 vCPUs (Intel Xeon Platinum 8488C).", "r²SCAN relaxation of the perfect supercell, and band edges in the primitive cell, in our DFT code (216 atoms): 27 s on 32 vCPUs (Intel Xeon)."]}